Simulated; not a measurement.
{"formula": "Co2As2O7", "space_group": "Cm", "property": "relaxed structure and formation energy", "method": {"name": "r²SCAN+U (U = 2.3 eV on Co)", "program": "dft", "known_error": "On oxides and halides with a U in our tests, it missed measured formation enthalpies by 0.03 eV per atom and volumes by 1% on average. Its competing phases and elements may have used any of our builds. Put on one zero, their energies agreed within 0.13 meV per atom in nine of ten, but about one magnetic run in fifty ended in another state."}, "notes": ["A learned potential took the relaxation's first steps, and DFT finished it. No distortion of lower symmetry was looked for, except any that an order of spins or orbitals brings, so the crystal may be unstable against one.", "The hull is built from a list of measured and predicted phases of these elements, in the same method. Most of those were relaxed by a learned potential and then loosely by DFT, which in a few left the potential's cell as it was.", "The energies of the metals with a U, and of O₂, F₂ and Cl₂, each have a shift that is fitted to measured formation enthalpies.", "A label such as As1 counts that element's sites, in the structure's order.", "The formation energy is relative to Co's fitted energy, black As (not its usual form) and O₂'s fitted energy.", "Its gap is called direct or indirect in the zone of the magnetic cell, which is twice as large as the crystal's primitive cell and folds its bands.", "In our tests on oxides, the gap in r²SCAN with a U missed measured ones by 0.5 eV on average, and was about as often too wide as too narrow.", "r²SCAN+U can choose the wrong magnetic order, or give one to a crystal that really has none."], "caution": "Some of these results are doubtful; see the notes after them.", "values": {"formation_energy_eV_per_atom": -1.419, "energy_above_hull_meV_per_atom": 19, "band_gap_eV": 2.89, "gap_is_direct": false, "least_direct_gap_eV": 2.93, "density_g_per_cm3": 4.82, "volume_Å3_per_atom": 11.88, "magnetic_order": "antiferromagnetic", "kind_of_order_is_decided_in_this_method": true, "net_moment_μB_per_formula_unit": 0.0, "dimensions_of_bonding": 3, "is_polar": true, "nearest_neighbours_Å": {"As–O": 1.67, "Co–O": 2.04}, "neighbours": {"Co": "6 O at 2.04 to 2.28 Å", "As1 and As2": "4 O at 1.67 to 1.74 Å", "O1, O3 and O5": "1 As at 1.68 to 1.69 Å and 2 Co at 2.08 to 2.13 Å", "O2": "2 As at 1.70 and 1.74 Å (158° apart)", "O4": "1 As at 1.67 Å and 2 Co at 2.04 and 2.28 Å"}, "shortest_distances_of_other_pairs_Å": {"Co–Co": 3.28}, "lowest_mixture_of_other_formulas": [{"formula": "Co3(AsO4)2", "space_group": "P2_1/c", "share_of_atoms": 0.591, "formation_energy_eV_per_atom": -1.437, "structure_is_from": "the Materials Project"}, {"formula": "CoAs2O6", "space_group": "P-31m", "share_of_atoms": 0.409, "formation_energy_eV_per_atom": -1.44, "structure_is_from": "the Materials Project"}], "energy_above_that_mixture_meV_per_atom": 19}, "measured": ["Measured on Co2As2O7 (P-1): volume 11.81 Å³/atom (295 K, diffraction)."], "structure": {"cell": {"a": 6.539, "b": 8.54, "c": 4.79, "beta": 102.24}, "sites": [["Co", "4b", 0, 0.1922, 0], ["As", "2a", 0.252, 0, 0.6052], ["As", "2a", 0.7212, 0, 0.4146], ["O", "2a", 0.1162, 0, 0.2645], ["O", "2a", 0.5135, 0, 0.5775], ["O", "2a", 0.9117, 0, 0.715], ["O", "4b", 0.2248, 0.3377, 0.2201], ["O", "4b", 0.2534, 0.168, 0.7908]], "relaxed_in": "r²SCAN+U (U = 2.3 eV on Co)", "before_relaxation": {"source": "a calculated one from the Materials Project", "space_group": "P1", "cell": {"a": 4.812, "b": 5.326, "c": 5.366, "alpha": 106.54, "beta": 96.89, "gamma": 97.16}, "sites": [["Co", "1a", 0, 0, 0], ["Co", "1a", 0.0034, 0.3756, 0.6102], ["As", "1a", 0.4117, 0.9079, 0.5206], ["As", "1a", 0.6091, 0.4345, 0.0421], ["O", "1a", 0.2147, 0.0789, 0.3683], ["O", "1a", 0.2219, 0.7448, 0.6863], ["O", "1a", 0.2595, 0.3086, 0.9245], ["O", "1a", 0.5914, 0.7182, 0.3062], ["O", "1a", 0.706, 0.1116, 0.7244], ["O", "1a", 0.7923, 0.2774, 0.2263], ["O", "1a", 0.7916, 0.6143, 0.8785]]}}, "notes_on_the_results": {"notes": ["The crystal's relaxation began in space group P1 with 11 atoms in the primitive cell, and ended within 0.03 Å of the higher symmetry of space group Cm.", "Through its 6 O, Co shares edges with 3 Co, and corners with 6 As. Through its 4 O, each As shares corners with 6 Co and 1 As (As–O–As 158°).", "Another structure of this formula, a measured one (COD 2104872) in space group P-1, lies 6 meV per atom below the crystal. That structure has a formation energy of −1.425 eV per atom and 11.9 Å³ per atom, and is listed with 55 atoms in its primitive cell. On its own mesh of k-points, that structure's gap is 2.6 eV in r²SCAN+U (a full calculation may find another magnetic order, and a gap that differs by about 1 eV).", "Occupations of the d shells' natural orbitals, out of 1 for each spin, with U = 2.3 eV on Co: Co, majority 1.00 × 2, 0.99 × 3 and minority 1.00, 0.99, 0.10, 0.09, 0.04.", "The electrons with a U may settle in several states, and this is the lowest that a search found in this cell."]}, "run_times": {"relaxation_and_ground_state": ["The learned potential PET-OMat, first guess at the structure, which DFT may not use (11 atoms): 10 s on 4 vCPUs (Intel Xeon).", "r²SCAN+U single point, 9 runs: from 13 s (11 atoms, 96 k-points, light settings) to 48 s (11 atoms, 96 k-points, spin-polarised) on 4 vCPUs (AMD EPYC), summing to 4.4 min.", "r²SCAN+U single point, 8 runs (spin-polarised, light settings): from 10 s to 15 s (both of those: 22 atoms, 48 k-points) on 16 vCPUs (AMD EPYC), summing to 1.8 min.", "r²SCAN+U search for the lowest filling of the orbitals, 2 runs (spin-polarised, light settings): 32 s (22 atoms, 12 k-points) and 85 s (11 atoms, 18 k-points) on 4 vCPUs (AMD EPYC).", "r²SCAN+U relaxation, 5 runs (spin-polarised): from 42 s (11 atoms, 315 k-points, 2 steps) to 86 s (11 atoms, 96 k-points, 12 steps) on 16 vCPUs (AMD EPYC), summing to 4.8 min.", "r²SCAN+U single point with band energies, 2 runs (22 atoms, 168 k-points, spin-polarised): 52 s (bands at 36 k-points) and 82 s (bands at 142 k-points) on 16 vCPUs (AMD EPYC).", "Together these used 2.8 vCPU-hours."]}}